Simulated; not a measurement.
{"formula": "Sr2Bi2O5", "space_group": "P2_1/m", "property": "point defect", "of": {"defect": "Sn on Bi's site", "site": ["Bi", "2e", 0.617, 0.25, 0.0364]}, "method": {"name": "HSE06 supercell at one k-point, with the atoms held where r²SCAN left them after a search in PBEsol, and corrected for its size", "program": "VASP 6.6.1, with our DFT code for the band gap and the permittivities, and pydefect 0.10.1 for the correction"}, "notes": ["Only the nearest neighbours are listed, so longer bonds may be left out.", "In such a compound of Bi, HSE06's gap may be too wide as well as too narrow, and the levels' depths err with it."], "structure": {"cell": {"a": 7.433, "b": 6.186, "c": 7.666, "beta": 104.49}, "sites": [["Sr", "2e", 0.1058, 0.25, 0.1495], ["Sr", "2e", 0.1325, 0.25, 0.6579], ["Bi", "2e", 0.617, 0.25, 0.0364], ["Bi", "2e", 0.6333, 0.25, 0.5256], ["O", "2e", 0.5162, 0.25, 0.7518], ["O", "4f", 0.1719, 0.5106, 0.4091], ["O", "4f", 0.1865, 0.5106, 0.9276]], "relaxed_in": "r²SCAN", "starting_structure": "a calculated one from the Materials Project"}, "values": {"host_band_gap_eV": 3.21, "stable_charges": [1, -1], "transition_levels": [{"charges": "+1/-1", "above_valence_band_eV": 2.03, "below_conduction_band_eV": 1.18}]}, "ground_state": {"method": "r²SCAN", "program": "our DFT code", "energy_above_hull_meV_per_atom": 0, "magnetic_order": "none"}, "notes_on_the_results": {"notes": ["Charges from +1 to −1 were calculated, in a supercell of 54 atoms whose images lie 9.7 Å apart. There, at one mean-value k-point, away from Γ, VASP relaxed ten defect structures with PBEsol, and then, with r²SCAN, the best at each charge that the defect held. A relaxation stops, often at its first step in the second functional, once it is predicted to gain under 4 meV more in the first or 8 meV in the second, and that gain is counted. One that runs out of steps may have up to 50 meV left. The size correction (after Kumagai and Oba) uses a static permittivity of 8.6 to 10.5 by axis. Of two sites it is on the one that is lowest at a charge of −1, by 0.02 eV in PBEsol. Its other charges were started only there, and on another site its levels may differ.", "VASP then ran HSE06 on three of the defect's structures and on the perfect cell, with the atoms held. Those are the states that were stable in r²SCAN or might become so, and the hybrid hasn't tested any other charge. The valence-band top is the perfect cell's highest level, moved by r²SCAN's step from its k-point to the true top, and the gap of 3.2 eV is HSE06's by our DFT code. These values leave out spin–orbit coupling, which narrows the ground state's gap by 0.06 eV.", "As the Fermi level rises through the gap, the defect's charge goes from +1 to −1. (+1/−1) lies 2.03 eV above the valence-band top and 1.18 eV below the conduction-band bottom. It takes more than one electron at once (negative U), and there the charge 0 lies 0.32 eV higher.", "Counting from the valence-band top, the study from r²SCAN's energies, in the same gap, has (+1/−1) at 1.93 eV.", "At a charge of −1, it has 3 O at 2.02 to 2.12 Å, where Bi had 3 O at 2.05 to 2.12 Å. At a charge of +1, it has 5 O at 2.00 to 2.15 Å, where Bi had 3 O at 2.05 to 2.12 Å, and lies 0.5 Å off the site, and 2 O atoms have moved 1.0 to 1.1 Å towards the defect's site.", "The remaining notes are on the crystal's structure and ground state.", "Without spin–orbit coupling, a wide gap in r²SCAN of an oxide of Bi is typically within about 10% of the measured edge of absorption."], "on_the_method": {"known_error": "Twenty donors' levels were 0.13 eV from measured ones on average, but the eight deeper than 0.1 eV were 0.3 off and the worst 1.2."}}, "run_times": {"this_property": ["Our DFT code, r²SCAN single point (18 atoms, 24 k-points): 19 s on 4 vCPUs (Intel Xeon Platinum 8259CL).", "Our DFT code, HSE06 single point with band energies (18 atoms, 24 k-points, bands at 3 k-points): 1.8 min on 16 vCPUs (AMD EPYC).", "Our DFT code, r²SCAN single point with band energies (18 atoms, 75 k-points, bands at 4 k-points): 19 s on 4 vCPUs (AMD EPYC).", "Our DFT code, r²SCAN DFPT Γ-point phonons, permittivity and Born charges with their ground state (18 atoms, 48 k-points, further k-points of its own for the field's response): 92 s on 16 vCPUs (AMD EPYC).", "pydefect, finite-size charge corrections, 11 runs: 2 to 3 s each on 4 vCPUs, summing to 26 s.", "Its runs, timed or not, include those on the perfect crystal, and the semilocal search for the defect's structures."]}}